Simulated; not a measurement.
{"formula": "NaLiMnCl6", "space_group": "P312", "property": "band gap", "method": {"name": "HSE06, without phonons or spin–orbit coupling", "program": "dft", "known_error": "In our tests on 44 magnetic insulators of 3d metals, HSE06 missed the measured gap, mostly an edge of absorption, by 0.7 eV on average, and was usually too wide."}, "notes": ["The least direct gap is taken within one spin.", "HSE06's band edges were sought on its k-mesh, at points where the ground state's bands lie at or near their edges, and where its own levels pointed to a narrower gap. So a place that symmetry doesn't fix is usually taken from those bands, and is only rough.", "Coordinates of k are in the reciprocal axes of the conventional cell.", "The remaining notes are on the crystal's structure and ground state.", "r²SCAN+U can choose the wrong magnetic order, or give one to a crystal that really has none."], "caution": "The crystal's structure or ground state is in some doubt; see the notes after the results.", "values": {"band_gap_eV": 2.11, "gap_type": "indirect", "valence_top_at": "M", "conduction_bottom_at": "near k = (0.65, −0.33, 0.35)", "least_direct_gap_eV": 2.27, "least_direct_gap_at": "M", "sizes_of_the_largest_moments_within_atomic_spheres_μB": {"Mn": 3.19}}, "structure": {"cell": {"a": 6.243, "c": 6.056}, "sites": [["Na", "1a", 0, 0, 0], ["Li", "1d", "1/3", "2/3", 0.5], ["Mn", "1f", "2/3", "1/3", 0.5], ["Cl", "6l", 0.3748, 0.0255, 0.7196]], "relaxed_in": "r²SCAN+U (U = 1.7 eV on Mn)", "starting_structure": "a calculated one from the Alexandria database"}, "ground_state": {"method": "r²SCAN+U", "program": "dft", "energy_above_hull_meV_per_atom": 27, "band_gap_eV": 1.19, "magnetic_order": "ferromagnetic", "kind_of_order_is_decided_in_this_method": false}, "notes_on_the_results": {"notes": ["Both edges belong to the majority spin.", "The remaining notes are on the crystal's structure and ground state.", "The magnetic order is undecided, since the lowest states are too close to rank with confidence.", "The gap depends on the order: in r²SCAN+U and on the same k-points, another state, with opposed spins and no net moment, has a gap that is 0.14 eV wider."]}, "run_times": {"this_property": ["HSE06 single point with band energies (9 atoms, 4×4×4 k-mesh, bands at 4 k-points, spin-polarised): 55 s on 16 vCPUs (Intel Xeon)."]}}